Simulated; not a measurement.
{"formula": "K4(H2P2O7)2·H2O", "space_group": "C2/c", "property": "point defect", "of": {"defect": "O vacancy", "site": ["O", "4e", 0, 0.5009, 0.25]}, "method": {"name": "HSE06 supercell at one k-point, with the atoms held where r²SCAN left them after a search in PBEsol, and corrected for its size", "program": "VASP 6.6.1, with our DFT code for the band gap and the permittivities, and pydefect 0.10.1 for the correction", "known_error": "Seven anion vacancies' levels were 0.5 eV from measured ones on average."}, "notes": ["Only the nearest neighbours are listed, so longer bonds may be left out.", "The remaining notes are on the crystal's structure and ground state.", "The gap in r²SCAN is typically 20 to 30% too narrow, by our tests."], "caution": "Some of these results are doubtful; see the notes after them.", "values": {"host_band_gap_eV": 7.12, "stable_charges": [2, 0], "further_charges_may_be_stable": true, "transition_levels": [{"charges": "+2/0", "above_valence_band_eV": 2.69, "below_conduction_band_eV": 4.42}]}, "structure": {"cell": {"a": 18.031, "b": 6.925, "c": 14.262, "beta": 121.07}, "sites": [["K", "8f", 0.0164, 0.2233, 0.3961], ["K", "8f", 0.2232, 0.4079, 0.3711], ["H", "8f", 0.0494, 0.4122, 0.7868], ["H", "8f", 0.0911, 0.2983, 0.65], ["H", "8f", 0.1461, 0.2398, 0.9665], ["P", "8f", 0.1409, 0.0937, 0.7846], ["P", "8f", 0.1697, 0.4456, 0.0939], ["O", "4e", 0, 0.5009, 0.25], ["O", "8f", 0.0828, 0.1565, 0.6608], ["O", "8f", 0.1112, 0.4856, 0.1377], ["O", "8f", 0.1142, 0.1009, 0.3003], ["O", "8f", 0.148, 0.2394, 0.0389], ["O", "8f", 0.1444, 0.2548, 0.8581], ["O", "8f", 0.1751, 0.4044, 0.5224], ["O", "8f", 0.2354, 0.0826, 0.7962]], "relaxed_in": "r²SCAN", "starting_structure": "a calculated one from the Materials Project"}, "ground_state": {"method": "r²SCAN", "program": "our DFT code", "energy_above_hull_meV_per_atom": 14, "magnetic_order": "none"}, "notes_on_the_results": {"notes": ["Charges from +2 to 0 were calculated, in a supercell of 116 atoms whose images lie 9.7 Å apart. There, at one mean-value k-point, away from Γ, VASP relaxed ten defect structures with PBEsol, and then, with r²SCAN, the best at each charge that the defect held. A relaxation stops, often at its first step in the second functional, once it is predicted to gain under 4 meV more in the first or 8 meV in the second, and that gain is counted. One that runs out of steps may have up to 50 meV left. The size correction (after Kumagai and Oba) uses a static permittivity of 5.0 to 5.6 by axis. Of two sites it is on the one that is lowest at a charge of +2, by 2.24 eV in PBEsol. Its other charges were started only there, and on another site its levels may differ. Of the eight sites that O has, only three were calculated.", "VASP then ran HSE06 on three of the defect's structures and on the perfect cell, with the atoms held. Those are the states that were stable in r²SCAN or might become so, and the hybrid hasn't tested any other charge. The valence-band top is the perfect cell's highest level, moved by r²SCAN's step from its k-point to the true top, and the gap of 7.1 eV is HSE06's by our DFT code.", "As the Fermi level rises through the gap, the defect's charge goes from +2 to 0. (+2/0) lies 2.69 eV above the valence-band top and 4.42 eV below the conduction-band bottom. It takes more than one electron at once (negative U), and there the charge +1 lies 2.07 eV higher. No negative state was found to be stable in the gap.", "Counting from the valence-band top, the study from r²SCAN's energies, in the same gap, has (+2/0) at 2.54 eV.", "At a charge of +2, one H atom nearby moves 2.4 Å away from the site, and then has 1 O at 1.01 Å. At a charge of 0, its 2 nearest H (at first 0.97 Å away) move about 0.6 Å inwards.", "It didn't settle on every site, so a lower one may have been missed. No run was made at a negative charge, since the search stops where PBEsol shows no level of the defect's own for more electrons, so such a state isn't ruled out.", "HSE06 often makes so wide a gap too narrow, by a few tenths of an eV or, in the widest, by over 2 eV, so levels may lie further from one edge or both than is given, and one just inside the true gap may be missed."]}, "run_times": {"this_property": ["Our DFT code, r²SCAN single point (58 atoms, 24 k-points): 20 s on 16 vCPUs (Intel Xeon).", "Our DFT code, HSE06 single point with band energies (58 atoms, 12 k-points, bands at 1 k-point): 8.8 min on 32 vCPUs (Intel Xeon).", "Our DFT code, r²SCAN single point with band energies (58 atoms, 30 k-points, bands at 4 k-points): 28 s on 16 vCPUs (Intel Xeon).", "Our DFT code, r²SCAN DFPT Γ-point phonons, permittivity and Born charges with their ground state (58 atoms, 24 k-points, further k-points of its own for the field's response): 7.4 min on 16 vCPUs (Intel Xeon).", "pydefect, finite-size charge corrections, 9 runs: 2 to 4 s each on 4 vCPUs, summing to 23 s.", "Its runs, timed or not, include those on the perfect crystal, and the semilocal search for the defect's structures."]}}